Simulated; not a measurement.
{"subject": "Diffusion of W along the coincidence interface of Rh(111) with β-Si3N4(0001)", "series": ["Solutes and the host's own atoms diffusing along the coincidence interface of Rh(111) with β-Si3N4(0001), in which the moving element changes", "Diffusion of W along interfaces of Rh (fcc), in which the liner or cap changes"], "method": "Plane-wave PAW r²SCAN, at a cutoff of 510 eV, with no spin–orbit coupling, zero-point energy, tunnelling or entropy. The periodic cell has 293 sites and one defect, 13.4 Å from its images. Its size is fixed, as are the atoms at its second interface, 10.7 Å away through the Rh and 12.0 Å on the other side. The perfect crystal's cell has 108 sites, and meshes that are about as dense. A learned potential proposed the defect's forms and the hops between them, some of several atoms at once, from 4.4 Å into the Rh, where heights are negative, to 1.0 Å beyond the interface. The guest wasn't tried on the sites of the Si3N4 or inside that, where it may lie lower. An optimiser of ours then relaxed on r²SCAN's forces the forms that might be lowest, and the forms and saddles of the lowest routes, aiming at 0.03 eV/Å, on 2 k-points and with a Gaussian smearing of 0.25 eV. Those runs had no spin. It passed by those of the host's hops that the potential, corrected by the case's DFT results, put about 0.3 eV or more under their route's top. For some lesser hop it found only a path that stays under the route's top, and no saddle. Hops in which atoms pass from site to site in a ring round the cell were left out. Each relaxed hop was traced from end to end, in steps that move no atom by more than about 1 Å, so a short one may have no points but its ends and its top. No frequencies were calculated. Each energy is a single point on 19 k-points, with a search for lower electronic states, extrapolated from a smearing of 0.15 eV. There the program solves a few k-points and interpolates to the rest, and the search's trials take a coarser mesh. The other methods are such single points on r²SCAN's deciding structures, on 19 k-points, scaled to their own volume of Rh: PBEsol (480 eV, lengths × 0.9943) and RPBE (480 eV, lengths × 1.0142). Lengths, charges and moments are r²SCAN's. A route is a chain of hops that carries W on without end, at least partly along the named direction, and its migration barrier is its highest point over that defect's lowest form. A guest and its vacancy or extra atom travel together, within about half the cell's width, so routes on which they part are left out. Each activation energy counts from the lowest state in its own cell, so where the interface binds the mover it can have a higher one than the crystal and still carry more. An activation energy adds the cost of forming that defect from the lowest state of W in the same cell, with the host's atoms taken from or given to the perfect crystal.", "known_errors": "In random cases without a gap, a second search, twice as hard and on another potential, changed the easiest direction's value by 0.03 eV on average (2% of the mean value), and by over 0.1 eV in 4 of 32, and the other direction's by 0.02 eV on average (1% of the mean value), and by over 0.1 eV in 3 of 32. In tests, mostly of metals' grain boundaries, a new search in a cell of about twice the area changed the easiest direction's value by 0.15 eV on average (8% of the mean value), and by over 0.1 eV in 7 of 12, and the other direction's by 0.13 eV on average (6% of the mean value), and by over 0.1 eV in 3 of 11. One ordered boundary or interface at 0 K isn't a real one, which is more disordered and has many routes.", "lab_check": "This sort missed its lab check, of activation energies along wires' interfaces. Differences between liners or caps were off by 0.39 eV, or 128% of their measured size. Real liners and caps are often amorphous, and ours are crystals.", "clean_interface": {"method": "r²SCAN", "surface_cells_of_wire_and_partner": [25, 3], "angle_between_their_shortest_lattice_vectors_deg": 30.0, "wire_strain_percent": 0, "partner_principal_strains_percent": [2.0, 2.0], "wire_thickness_A": 10.7, "partner_thickness_A": 12.0, "wire_atoms_in_a_full_layer": 25, "wire_atoms_added_at_the_interface": 0, "wires_outer_layers": [{"atoms": 25, "spacing_from_the_partners_first_layer_A": 1.95}], "pairs_across_the_interface": {"Rh-N": {"shortest_A": 2.08, "within_2.56_A": {"pairs_per_nm2": 11.5, "mean_A": 2.2}}, "Rh-Si": {"shortest_A": 2.26, "within_3.04_A": {"pairs_per_nm2": 19.2, "mean_A": 2.67}}}, "work_of_separation_J_m2": 2.5, "work_of_parting_one_layer_within_the_wire_J_m2": 3.88, "found_by": "learned potentials' searches over translations and the number of the wire's atoms, with the lowest forms relaxed in r²SCAN. The orientation and termination were chosen, and the interface was kept sharp."}, "in_the_perfect_crystal": [{"defect": "W on a site", "searched": {"PET-MAD": {"starts": 5, "forms": 1}, "r²SCAN": {"forms": 1}}, "forms": [{"form": "A", "W": {"neighbours_A": {"Rh": [2.67, 2.67, 2.67, 2.67, 2.67, 2.67, 2.67, 2.67, 2.67, 2.67, 2.67, 2.67]}, "next_atom_beyond_those_A": 3.8, "Voronoi_volume_A3": 13.5, "from_the_nearest_Rh_site_A": 0.0, "Bader_charge_e": 1.19}, "over_the_lowest_form_eV": {"r²SCAN": 0.0}}], "lowest_form_over_the_lowest_state_of_W_here_eV": {"r²SCAN": 0.0, "PBEsol": 0.0, "RPBE": 0.0}}, {"defect": "W in place of Rh, with one Rh vacancy", "searched": {"PET-MAD": {"starts": 20, "forms": 6, "paths": 12}, "r²SCAN": {"forms": 3, "paths": 1}}, "forms": [{"form": "A", "W": {"neighbours_A": {"Rh": [2.65, 2.65, 2.65, 2.65, 2.67, 2.67, 2.68, 2.69, 2.69, 2.69, 2.69, 2.72]}, "next_atom_beyond_those_A": 3.78, "Voronoi_volume_A3": 13.5, "from_the_nearest_Rh_site_A": 0.04, "Bader_charge_e": 1.2}, "emptiest_Rh_site_before_it_was_emptied": {"neighbours_A": {"Rh": [2.69, 2.69, 2.69, 2.69, 2.69, 2.69, 2.69, 2.69, 2.69, 2.69, 2.69, 2.69]}, "next_atom_beyond_those_A": 3.8, "Voronoi_volume_A3": 13.7}, "nearest_atom_to_that_site_now_A": 2.64, "W_to_that_A": 5.33, "over_the_lowest_form_eV": {"r²SCAN": 0.0}}, {"form": "B", "W": {"neighbours_A": {"Rh": [2.67, 2.67, 2.67, 2.67, 2.67, 2.67, 2.67, 2.67, 2.67, 2.67, 2.67, 2.67]}, "next_atom_beyond_those_A": 3.8, "Voronoi_volume_A3": 13.5, "from_the_nearest_Rh_site_A": 0.0, "Bader_charge_e": 1.19}, "emptiest_Rh_site_before_it_was_emptied": {"neighbours_A": {"Rh": [2.69, 2.69, 2.69, 2.69, 2.69, 2.69, 2.69, 2.69, 2.69, 2.69, 2.69, 2.69]}, "next_atom_beyond_those_A": 3.8, "Voronoi_volume_A3": 13.7}, "nearest_atom_to_that_site_now_A": 2.63, "W_to_that_A": 7.11, "over_the_lowest_form_eV": {"r²SCAN": 0.05}}, {"form": "C", "W": {"neighbours_A": {"Rh": [2.62, 2.62, 2.62, 2.62, 2.67, 2.67, 2.67, 2.69, 2.69, 2.69, 2.69]}, "next_atom_beyond_those_A": 3.75, "Voronoi_volume_A3": 14.3, "from_the_nearest_Rh_site_A": 0.04, "Bader_charge_e": 1.18}, "emptiest_Rh_site_before_it_was_emptied": {"neighbours_A": {"Rh": [2.69, 2.69, 2.69, 2.69, 2.69, 2.69, 2.69, 2.69, 2.69, 2.69, 2.69, 2.69]}, "next_atom_beyond_those_A": 3.8, "Voronoi_volume_A3": 13.7}, "nearest_atom_to_that_site_now_A": 2.62, "W_to_that_A": 2.65, "over_the_lowest_form_eV": {"r²SCAN": 0.16}}], "lowest_form_over_the_lowest_state_of_W_here_eV": {"r²SCAN": 1.73, "PBEsol": 1.96, "RPBE": 1.62}, "main_hops": [{"hop": 1, "between_forms": ["C", "C"], "atoms_that_move_A": [["W", 2.61]], "W_at_the_top": {"neighbours_A": {"Rh": [2.43, 2.43, 2.43, 2.43, 2.89, 2.89, 2.91, 2.91]}, "next_atom_beyond_those_A": 3.53, "Voronoi_volume_A3": 16.9, "Bader_charge_e": 1.17}, "top_over_its_two_ends_eV": {"r²SCAN": [2.28, 2.28]}, "top_over_the_lowest_form_eV": {"r²SCAN": 2.44}}], "lowest_route_in_any_direction": {"hops_in_a_repeat": 4, "repeat_A": 2.69, "highest_hop": 1, "migration_barrier_eV": {"r²SCAN": 2.44, "PBEsol": 2.48, "RPBE": 2.28}}}, {"defect": "W as an interstitial, or on a site beside an interstitial Rh atom", "not_calculated": "The learned potential put this defect's forms, and any routes that it found, over 1 eV above another's."}], "at_the_interface": [{"defect": "W on a site", "searched": {"PET-MAD": {"starts": 34, "forms": 18}, "r²SCAN": {"forms": 8}}, "forms": [{"form": "A", "W": {"height_A": -3.11, "neighbours_A": {"Rh": [2.58, 2.59, 2.61, 2.64, 2.64, 2.66, 2.67, 2.68, 2.7, 2.73, 2.77, 2.79]}, "next_atom_beyond_those_A": 3.75, "Voronoi_volume_A3": 13.5, "from_the_nearest_Rh_site_A": 0.06, "Bader_charge_e": 1.21}, "over_the_lowest_form_eV": {"r²SCAN": 0.0}}, {"form": "B", "W": {"height_A": -0.87, "neighbours_A": {"N": [2.01]}, "next_atom_beyond_those_A": 2.59, "Voronoi_volume_A3": 13.7, "from_the_nearest_Rh_site_A": 0.05, "Bader_charge_e": 1.39}, "over_the_lowest_form_eV": {"r²SCAN": 0.06}}, {"form": "C", "W": {"height_A": -3.13, "neighbours_A": {"Rh": [2.59, 2.64, 2.66, 2.66, 2.66, 2.67, 2.67, 2.67, 2.69, 2.7, 2.71, 2.75]}, "next_atom_beyond_those_A": 3.72, "Voronoi_volume_A3": 13.5, "from_the_nearest_Rh_site_A": 0.07, "Bader_charge_e": 1.21}, "over_the_lowest_form_eV": {"r²SCAN": 0.07}}], "lowest_form_over_the_lowest_state_of_W_here_eV": {"r²SCAN": 0.0, "PBEsol": 0.0, "RPBE": 0.0}}, {"defect": "W in place of Rh, with one Rh vacancy", "searched": {"PET-MAD": {"starts": 292, "forms": 298, "paths": 481}, "r²SCAN": {"forms": 31, "paths": 13, "further_tops_looked_at": 8}}, "forms": [{"form": "A", "W": {"height_A": -0.89, "neighbours_A": {"N": [2.0]}, "next_atom_beyond_those_A": 2.58, "Voronoi_volume_A3": 13.2, "from_the_nearest_Rh_site_A": 0.13, "Bader_charge_e": 1.43}, "emptiest_Rh_site_before_it_was_emptied": {"height_A": -1.06, "neighbours_A": {"N": [2.18], "Si": [2.34]}, "next_atom_beyond_those_A": 2.64, "Voronoi_volume_A3": 13.1}, "nearest_atom_to_that_site_now_A": 2.06, "W_to_that_A": 4.34, "over_the_lowest_form_eV": {"r²SCAN": 0.0}}, {"form": "B", "W": {"height_A": -3.1, "neighbours_A": {"Rh": [2.55, 2.59, 2.6, 2.63, 2.65, 2.65, 2.68, 2.68, 2.7, 2.74, 2.77, 2.78]}, "next_atom_beyond_those_A": 3.75, "Voronoi_volume_A3": 13.4, "from_the_nearest_Rh_site_A": 0.11, "Bader_charge_e": 1.21}, "emptiest_Rh_site_before_it_was_emptied": {"height_A": -1.06, "neighbours_A": {"N": [2.18], "Si": [2.34]}, "next_atom_beyond_those_A": 2.64, "Voronoi_volume_A3": 13.1}, "nearest_atom_to_that_site_now_A": 2.07, "W_to_that_A": 4.53, "over_the_lowest_form_eV": {"r²SCAN": 0.01}}, {"form": "C", "W": {"height_A": -3.09, "neighbours_A": {"Rh": [2.55, 2.66, 2.66, 2.66, 2.67, 2.67, 2.68, 2.69, 2.7, 2.71, 2.72, 2.75]}, "next_atom_beyond_those_A": 3.71, "Voronoi_volume_A3": 13.5, "from_the_nearest_Rh_site_A": 0.12, "Bader_charge_e": 1.21}, "emptiest_Rh_site_before_it_was_emptied": {"height_A": -1.06, "neighbours_A": {"N": [2.18], "Si": [2.34]}, "next_atom_beyond_those_A": 2.64, "Voronoi_volume_A3": 13.1}, "nearest_atom_to_that_site_now_A": 2.1, "W_to_that_A": 4.41, "over_the_lowest_form_eV": {"r²SCAN": 0.04}}, {"form": "D", "W": {"height_A": -3.13, "neighbours_A": {"Rh": [2.58, 2.61, 2.61, 2.65, 2.65, 2.67, 2.68, 2.7, 2.71, 2.72, 2.73]}, "next_atom_beyond_those_A": 3.62, "Voronoi_volume_A3": 14.4, "from_the_nearest_Rh_site_A": 0.08, "Bader_charge_e": 1.2}, "emptiest_Rh_site_before_it_was_emptied": {"height_A": -3.22, "neighbours_A": {"Rh": [2.58, 2.65, 2.65, 2.66, 2.67, 2.68, 2.68, 2.69, 2.72, 2.75, 2.79, 2.81]}, "next_atom_beyond_those_A": 3.75, "Voronoi_volume_A3": 13.8}, "nearest_atom_to_that_site_now_A": 2.45, "W_to_that_A": 2.65, "over_the_lowest_form_eV": {"r²SCAN": 0.99}}, {"form": "E", "W": {"height_A": -3.19, "neighbours_A": {"Rh": [2.56, 2.6, 2.6, 2.64, 2.64, 2.65, 2.67, 2.71, 2.76, 2.79, 2.81]}, "next_atom_beyond_those_A": 3.69, "Voronoi_volume_A3": 14.5, "from_the_nearest_Rh_site_A": 0.09, "Bader_charge_e": 1.17}, "emptiest_Rh_site_before_it_was_emptied": {"height_A": -3.2, "neighbours_A": {"Rh": [2.64, 2.66, 2.66, 2.66, 2.66, 2.69, 2.69, 2.69, 2.69, 2.7, 2.77, 2.81]}, "next_atom_beyond_those_A": 3.75, "Voronoi_volume_A3": 13.8}, "nearest_atom_to_that_site_now_A": 2.51, "W_to_that_A": 2.6, "over_the_lowest_form_eV": {"r²SCAN": 1.1}}], "lowest_form_over_the_lowest_state_of_W_here_eV": {"r²SCAN": 0.69, "PBEsol": 0.69, "RPBE": 0.7}, "main_hops": [{"hop": 1, "between_forms": ["E", "D"], "atoms_that_move_A": [["W", 2.57]], "W_at_the_top": {"height_A": -3.12, "neighbours_A": {"Rh": [2.39, 2.47, 2.51, 2.53, 2.71, 2.76, 2.84, 2.88]}, "next_atom_beyond_those_A": 3.35, "Voronoi_volume_A3": 16.6, "Bader_charge_e": 1.17}, "top_over_its_two_ends_eV": {"r²SCAN": [1.68, 1.79]}, "top_over_the_lowest_form_eV": {"r²SCAN": 2.78}}], "lowest_route_along_[-101]": {"hops_in_a_repeat": 42, "repeat_A": {"[-101]": 13.44, "[1-21]": 0.0}, "highest_hop": 1, "migration_barrier_eV": {"r²SCAN": 2.78, "PBEsol": 2.99, "RPBE": 2.57}}, "lowest_route_along_[1-21]": {"hops_in_a_repeat": 42, "repeat_A": {"[-101]": 6.72, "[1-21]": 11.63}, "highest_hop": 1, "migration_barrier_eV": {"r²SCAN": 2.78, "PBEsol": 2.99, "RPBE": 2.57}}}, {"defect": "W as an interstitial, or on a site beside an interstitial Rh atom", "not_calculated": "The learned potential put this defect's forms, and any routes that it found, over 1 eV above another's."}], "result": {"in the perfect crystal": {"carried_in_r²SCAN_by": "W in place of Rh, with one Rh vacancy", "activation_energy_eV": {"r²SCAN": 4.17, "PBEsol": 4.44, "RPBE": 3.9}}, "along [-101]": {"carried_in_r²SCAN_by": "W in place of Rh, with one Rh vacancy", "activation_energy_eV": {"r²SCAN": 3.47, "PBEsol": 3.69, "RPBE": 3.27}}, "along [1-21]": {"carried_in_r²SCAN_by": "W in place of Rh, with one Rh vacancy", "activation_energy_eV": {"r²SCAN": 3.47, "PBEsol": 3.69, "RPBE": 3.27}}, "segregation_energy_eV_negative_if_bound": {"r²SCAN": -0.25, "PBEsol": -0.26, "RPBE": -0.25}, "easiest_top_over_the_lowest_state_in_the_perfect_crystal_eV": {"r²SCAN": 3.21, "PBEsol": 3.43, "RPBE": 3.02}, "easiest_direction_less_the_perfect_crystal_eV": {"r²SCAN": -0.7, "PBEsol": -0.75, "RPBE": -0.63}, "agreement": "The methods agree on the sign. In r²SCAN, PBEsol and RPBE the activation energy is lower along the interface. They span 0.12 eV, or 16% of the largest.", "with_the_segregation_energy_counted": {"about": "That difference plus the segregation energy is the change in the activation energy of the flux of W, while it's dilute and in equilibrium with the perfect crystal. A strongly bound one soon fills its sites, and then gains less.", "easiest_direction_less_the_perfect_crystal_eV": {"r²SCAN": -0.96, "PBEsol": -1.01, "RPBE": -0.89}, "agreement": "The methods agree on the sign. In r²SCAN, PBEsol and RPBE that flux has a lower activation energy along the interface. They span 0.12 eV, or 12% of the largest."}, "log10_rates": {"about": "The common logarithm of (kT/h) exp(−E/kT), per second, with that activation energy as E. The prefactor is assumed, and entropies and correlation are left out, so it may be off by a few powers of ten.", "at_100_C": {"easiest direction": {"r²SCAN": -34.0, "PBEsol": -36.9, "RPBE": -31.3, "spread": 5.6}, "perfect crystal": {"r²SCAN": -43.4, "PBEsol": -47.1, "RPBE": -39.8, "spread": 7.3}}, "at_400_C": {"easiest direction": {"r²SCAN": -12.8, "PBEsol": -14.5, "RPBE": -11.3, "spread": 3.2}, "perfect crystal": {"r²SCAN": -18.1, "PBEsol": -20.1, "RPBE": -16.1, "spread": 4.0}}}}, "structures": {"of": "W in place of Rh, with one Rh vacancy, at the interface, relaxed in r²SCAN", "cell_A": [[13.4368, 0.0, 0.0], [-6.7184, 11.6366, 0.0], [0.0, 0.0, 22.7301]], "interface_at_z_A": 11.37, "symbols": "Si Si Si N N N N Si Si Si N N N N Si Si Si N N N N Si Si Si N N N N Si Si Si N N N N Si Si Si N N N N Rh Rh Rh Rh Rh Rh Rh Rh Rh Rh Rh Rh Rh Rh Rh Rh Rh Rh Rh Rh Rh Rh Rh Rh Rh Si Si Si N N N N Si Si Si N N N N Si Si Si N N N N Si Si Si N N N N Si Si Si N N N N Si Si Si N N N N Si Si Si N N N N Si Si Si N N N N Si Si Si N N N N Si Si Si N N N N Si Si Si N N N N Si Si Si N N N N Si Si Si N N N N Si Si Si N N N N Si Si Si N N N N Si Si Si N N N N Si Si Si N N N N Si Si Si N N N N Rh Rh Rh Rh Rh Rh Rh Rh Rh Rh Rh Rh Rh Rh Rh Rh Rh Rh Rh Rh Rh Rh Rh Rh Rh Rh Rh Rh Rh Rh Rh Rh Rh Rh Rh Rh Rh Rh Rh Rh Rh Rh Rh Rh Rh Rh Rh Rh Rh Rh Rh Rh Rh Rh Rh Rh Rh Rh Rh Rh Rh Rh Rh Rh Rh Rh Rh Rh Rh Rh Rh Rh Rh Rh Rh Rh Rh Rh Rh Rh Rh Rh Rh Rh Rh Rh Rh Rh Rh Rh Rh Rh Rh Rh Rh Rh Rh Rh W", "lowest_form_A": [[5.54, 6.32, 21.01], [5.15, 9.35, 21.0], [2.75, 7.55, 20.96], [4.5, 7.74, 21.07], [11.21, 1.06, 20.9], [6.91, 1.42, 20.9], [2.03, 9.16, 20.9], [-1.2, 10.26, 21.0], [5.16, 1.6, 20.96], [-4.02, 11.43, 21.01], [-2.27, 11.63, 21.07], [4.49, 4.95, 20.89], [0.19, 5.29, 20.89], [2.04, 1.4, 20.89], [-1.2, 2.49, 20.96], [-1.53, 5.52, 21.01], [9.48, 3.67, 21.0], [-2.23, 3.91, 21.07], [-2.25, 8.87, 20.9], [6.88, 9.14, 20.9], [8.8, 5.27, 20.9], [7.87, 1.4, 22.33], [1.57, 10.0, 22.33], [10.71, 0.25, 22.33], [8.96, 0.0, 22.29], [2.17, 6.68, 22.28], [6.59, 6.1, 22.42], [4.6, 10.22, 22.42], [1.18, 5.32, 22.3], [1.52, 2.25, 22.3], [4.01, 4.08, 22.3], [2.24, 3.88, 22.2], [-4.73, 10.64, 22.42], [-0.17, 10.3, 22.42], [4.7, 2.54, 22.28], [7.78, 9.15, 22.37], [8.34, 6.04, 22.37], [-2.68, 8.09, 22.37], [-4.48, 7.76, 22.28], [9.01, 2.75, 22.42], [-0.16, 2.42, 22.28], [-1.86, 6.54, 22.42], [-5.71, 11.63, 1.37], [-0.47, 2.35, 1.54], [-1.8, 4.59, 1.66], [-3.11, 6.84, 1.65], [-4.36, 9.4, 1.65], [3.65, 0.03, 1.66], [2.27, 2.32, 1.72], [0.87, 4.64, 1.72], [-0.51, 6.89, 1.37], [-1.77, 9.26, 1.48], [-0.43, 11.61, 1.4], [4.92, 2.31, 1.54], [3.58, 4.69, 1.72], [2.26, 6.99, 1.54], [0.9, 9.22, 1.62], [8.96, 0.0, 1.68], [7.53, 2.38, 1.62], [6.22, 4.76, 1.37], [4.87, 7.02, 1.66], [3.6, 9.34, 1.4], [11.73, 0.05, 1.62], [10.27, 2.33, 1.4], [8.9, 4.66, 1.48], [7.47, 7.04, 1.65], [6.3, 9.36, 1.48], [5.64, 6.34, 12.3], [5.36, 9.47, 12.33], [2.92, 7.55, 12.43], [4.67, 7.83, 12.4], [11.35, 1.15, 12.38], [6.83, 1.32, 12.36], [2.25, 9.11, 12.4], [-1.03, 10.14, 12.31], [5.12, 1.54, 12.35], [-3.99, 11.35, 12.33], [-2.2, 11.49, 12.38], [4.48, 5.03, 12.26], [0.3, 5.57, 12.34], [2.12, 1.36, 12.3], [-0.96, 2.41, 12.32], [-1.46, 5.52, 12.29], [9.57, 3.51, 12.13], [11.38, 3.85, 12.18], [-2.06, 8.72, 12.24], [7.04, 9.17, 12.33], [8.8, 5.12, 12.17], [7.96, 1.4, 13.64], [1.64, 10.02, 13.7], [10.77, 0.22, 13.68], [9.03, 0.0, 13.62], [2.37, 6.69, 13.83], [6.61, 6.27, 13.73], [4.81, 10.28, 13.76], [1.29, 5.34, 13.73], [1.65, 2.29, 13.71], [4.02, 4.1, 13.66], [2.29, 3.9, 13.6], [-4.42, 10.54, 13.79], [-0.1, 10.15, 13.76], [4.69, 2.48, 13.75], [8.03, 9.11, 13.72], [8.34, 6.07, 13.62], [-2.65, 7.89, 13.66], [-4.38, 7.69, 13.6], [9.03, 2.81, 13.67], [-0.08, 2.48, 13.79], [-1.98, 6.29, 13.75], [5.59, 6.32, 15.17], [5.28, 9.37, 15.18], [2.82, 7.59, 15.23], [4.57, 7.76, 15.16], [11.26, 1.03, 15.16], [7.0, 1.45, 15.13], [2.1, 9.18, 15.19], [-1.14, 10.19, 15.17], [5.26, 1.61, 15.17], [-3.92, 11.44, 15.2], [4.55, -0.01, 15.15], [4.55, 4.9, 15.14], [0.28, 5.33, 15.16], [2.09, 1.41, 15.17], [-1.14, 2.44, 15.18], [-1.47, 5.46, 15.18], [9.51, 3.66, 15.12], [11.26, 3.86, 15.13], [-2.17, 8.76, 15.13], [7.02, 9.15, 15.16], [8.79, 5.26, 15.12], [7.97, 1.42, 16.58], [1.58, 10.03, 16.61], [10.75, 0.19, 16.59], [9.0, 0.0, 16.59], [2.28, 6.73, 16.64], [6.55, 6.3, 16.62], [4.77, 10.22, 16.62], [1.25, 5.3, 16.61], [1.58, 2.26, 16.6], [4.04, 4.07, 16.58], [2.29, 3.88, 16.58], [-4.44, 10.6, 16.64], [-0.18, 10.19, 16.63], [4.76, 2.46, 16.6], [7.97, 9.16, 16.61], [8.3, 6.13, 16.57], [-2.68, 7.93, 16.58], [-4.43, 7.74, 16.58], [9.0, 2.85, 16.6], [-0.17, 2.44, 16.62], [-1.96, 6.33, 16.61], [5.56, 6.33, 18.07], [5.22, 9.36, 18.07], [2.77, 7.57, 18.08], [4.52, 7.76, 18.09], [11.24, 1.02, 18.04], [6.98, 1.44, 18.03], [2.03, 9.17, 18.06], [-1.17, 10.22, 18.07], [5.22, 1.61, 18.05], [-3.96, 11.44, 18.09], [4.51, -0.0, 18.08], [4.53, 4.9, 18.03], [0.25, 5.32, 18.04], [2.03, 1.4, 18.05], [-1.17, 2.46, 18.06], [-1.5, 5.49, 18.08], [9.48, 3.68, 18.06], [-2.21, 3.88, 18.08], [-2.19, 8.78, 18.04], [6.97, 9.19, 18.05], [8.76, 5.28, 18.04], [7.94, 1.43, 19.48], [1.54, 10.04, 19.48], [10.72, 0.18, 19.48], [8.97, 0.0, 19.51], [2.25, 6.73, 19.5], [6.52, 6.31, 19.53], [4.72, 10.21, 19.52], [1.22, 5.3, 19.48], [1.54, 2.27, 19.48], [4.01, 4.07, 19.47], [2.26, 3.88, 19.49], [-4.49, 10.6, 19.54], [-0.21, 10.22, 19.53], [4.73, 2.46, 19.48], [7.92, 9.17, 19.5], [8.27, 6.14, 19.48], [-2.72, 7.96, 19.48], [-4.46, 7.76, 19.51], [8.98, 2.85, 19.51], [-0.21, 2.45, 19.5], [-1.99, 6.36, 19.52], [-4.5, 10.88, 3.79], [0.85, 1.52, 3.75], [-0.5, 3.84, 3.83], [-1.81, 6.2, 3.8], [-3.13, 8.52, 3.75], [-1.8, 10.87, 3.81], [3.6, 1.55, 3.83], [2.21, 3.88, 3.88], [0.85, 6.22, 3.78], [-0.47, 8.52, 3.82], [0.86, 10.86, 3.8], [6.26, 1.54, 3.69], [4.92, 3.88, 3.78], [3.53, 6.25, 3.82], [2.22, 8.56, 3.7], [3.56, 10.87, 3.83], [8.93, 1.57, 3.8], [7.57, 3.89, 3.81], [6.23, 6.2, 3.8], [4.88, 8.56, 3.79], [6.25, 10.86, 3.81], [11.59, 1.55, 3.69], [10.27, 3.86, 3.81], [8.9, 6.19, 3.74], [7.58, 8.58, 3.75], [-3.18, 10.09, 5.97], [2.18, 0.8, 5.95], [0.82, 3.1, 6.0], [-0.49, 5.44, 5.98], [-1.84, 7.76, 5.95], [-0.5, 10.09, 6.02], [4.91, 0.79, 6.0], [3.54, 3.09, 6.02], [2.19, 5.44, 6.03], [0.85, 7.76, 6.01], [2.17, 10.07, 5.97], [7.58, 0.79, 5.97], [6.23, 3.1, 5.99], [4.87, 5.41, 5.97], [3.51, 7.78, 5.97], [4.88, 10.07, 5.99], [10.26, 0.78, 5.99], [8.92, 3.13, 6.0], [7.55, 5.44, 5.98], [6.22, 7.77, 5.95], [-5.87, 10.1, 5.97], [12.92, 0.78, 5.97], [11.58, 3.09, 5.99], [10.24, 5.45, 5.96], [-4.53, 7.77, 5.88], [-1.88, 9.34, 8.18], [3.49, 0.04, 8.1], [2.15, 2.33, 8.18], [0.76, 4.66, 8.28], [-0.47, 7.0, 8.19], [0.79, 9.34, 8.24], [6.22, 0.05, 8.18], [4.86, 2.35, 8.29], [3.51, 4.64, 8.19], [2.17, 6.95, 8.28], [3.48, 9.28, 8.16], [8.89, 0.01, 8.18], [7.61, 2.38, 8.19], [6.21, 4.63, 8.16], [4.86, 6.95, 8.1], [6.2, 9.27, 8.18], [4.85, 11.57, 8.18], [10.25, 2.34, 8.22], [8.92, 4.69, 8.19], [7.61, 7.03, 8.12], [-4.53, 9.29, 8.15], [0.8, 0.02, 8.13], [-0.52, 2.28, 8.2], [-1.9, 4.66, 8.12], [-3.22, 7.03, 8.12], [-0.62, 8.49, 10.52], [-1.93, 11.06, 10.28], [3.46, 1.71, 10.56], [2.08, 3.85, 10.33], [1.98, 8.52, 10.43], [0.74, 10.86, 10.42], [6.35, 1.68, 10.36], [4.88, 3.98, 10.48], [3.28, 6.1, 10.6], [4.74, 8.39, 10.31], [3.44, 10.8, 10.34], [8.98, 1.74, 10.42], [7.66, 4.01, 10.5], [6.3, 6.23, 10.15], [7.54, 8.54, 10.45], [6.14, 10.78, 10.39], [11.52, 1.34, 10.34], [8.93, 6.27, 10.43], [-3.22, 8.6, 10.47], [-4.6, 10.86, 10.2], [0.79, 1.53, 10.64], [-0.76, 3.84, 10.31], [-1.94, 6.24, 10.19], [0.7, 6.15, 10.47]], "top_of_the_easiest_route_A": [[5.54, 6.32, 21.01], [5.15, 9.35, 21.0], [2.75, 7.55, 20.96], [4.5, 7.74, 21.07], [11.21, 1.06, 20.9], [6.91, 1.42, 20.9], [2.03, 9.16, 20.9], [-1.2, 10.26, 21.0], [5.16, 1.6, 20.96], [-4.02, 11.43, 21.01], [-2.27, 11.63, 21.07], [4.49, 4.95, 20.89], [0.19, 5.29, 20.89], [2.04, 1.4, 20.89], [-1.2, 2.49, 20.96], [-1.53, 5.52, 21.01], [9.48, 3.67, 21.0], [-2.23, 3.91, 21.07], [-2.25, 8.87, 20.9], [6.88, 9.14, 20.9], [8.8, 5.27, 20.9], [7.87, 1.4, 22.33], [1.57, 10.0, 22.33], [10.71, 0.25, 22.33], [8.96, 0.0, 22.29], [2.17, 6.68, 22.28], [6.59, 6.1, 22.42], [4.6, 10.22, 22.42], [1.18, 5.32, 22.3], [1.52, 2.25, 22.3], [4.01, 4.08, 22.3], [2.24, 3.88, 22.2], [-4.73, 10.64, 22.42], [-0.17, 10.3, 22.42], [4.7, 2.54, 22.28], [7.78, 9.15, 22.37], [8.34, 6.04, 22.37], [-2.68, 8.09, 22.37], [-4.48, 7.76, 22.28], [9.01, 2.75, 22.42], [-0.16, 2.42, 22.28], [-1.86, 6.54, 22.42], [-5.71, 11.63, 1.37], [-0.47, 2.35, 1.54], [-1.8, 4.59, 1.66], [-3.11, 6.84, 1.65], [-4.36, 9.4, 1.65], [3.65, 0.03, 1.66], [2.27, 2.32, 1.72], [0.87, 4.64, 1.72], [-0.51, 6.89, 1.37], [-1.77, 9.26, 1.48], [-0.43, 11.61, 1.4], [4.92, 2.31, 1.54], [3.58, 4.69, 1.72], [2.26, 6.99, 1.54], [0.9, 9.22, 1.62], [8.96, 0.0, 1.68], [7.53, 2.38, 1.62], [6.22, 4.76, 1.37], [4.87, 7.02, 1.66], [3.6, 9.34, 1.4], [11.73, 0.05, 1.62], [10.27, 2.33, 1.4], [8.9, 4.66, 1.48], [7.47, 7.04, 1.65], [6.3, 9.36, 1.48], [5.64, 6.36, 12.32], [5.3, 9.5, 12.32], [2.87, 7.51, 12.4], [4.63, 7.84, 12.39], [11.25, 1.23, 12.38], [6.79, 1.36, 12.39], [2.19, 9.07, 12.43], [-1.11, 10.12, 12.32], [5.1, 1.57, 12.37], [-4.01, 11.39, 12.31], [-2.22, 11.52, 12.39], [4.53, 5.01, 12.29], [0.2, 5.36, 12.32], [2.1, 1.39, 12.27], [-1.13, 2.56, 12.32], [-1.51, 5.58, 12.25], [9.39, 3.7, 12.32], [11.17, 3.96, 12.3], [-2.15, 8.73, 12.27], [7.0, 9.26, 12.3], [8.69, 5.28, 12.27], [7.9, 1.4, 13.67], [1.6, 10.02, 13.69], [10.72, 0.26, 13.67], [8.98, 0.01, 13.62], [2.31, 6.66, 13.8], [6.55, 6.35, 13.79], [4.76, 10.31, 13.75], [1.23, 5.3, 13.7], [1.59, 2.3, 13.68], [3.99, 4.1, 13.69], [2.26, 3.9, 13.61], [-4.46, 10.59, 13.78], [-0.15, 10.16, 13.75], [4.66, 2.49, 13.77], [7.98, 9.18, 13.72], [8.27, 6.17, 13.7], [-2.71, 7.93, 13.69], [-4.45, 7.76, 13.66], [8.92, 2.84, 13.74], [-0.14, 2.52, 13.75], [-2.02, 6.34, 13.74], [5.54, 6.35, 15.2], [5.22, 9.4, 15.17], [2.76, 7.59, 15.2], [4.51, 7.78, 15.16], [11.22, 1.05, 15.16], [6.96, 1.44, 15.16], [2.04, 9.19, 15.18], [-1.17, 10.21, 15.17], [5.21, 1.62, 15.18], [-3.96, 11.46, 15.19], [4.51, 0.01, 15.16], [4.51, 4.92, 15.16], [0.24, 5.33, 15.16], [2.03, 1.43, 15.15], [-1.18, 2.47, 15.16], [-1.51, 5.49, 15.17], [9.46, 3.69, 15.17], [11.21, 3.88, 15.13], [-2.21, 8.79, 15.15], [6.97, 9.2, 15.16], [8.75, 5.3, 15.16], [7.94, 1.43, 16.6], [1.55, 10.04, 16.61], [10.72, 0.2, 16.59], [8.97, 0.01, 16.59], [2.24, 6.74, 16.63], [6.51, 6.33, 16.64], [4.74, 10.24, 16.62], [1.21, 5.31, 16.6], [1.54, 2.28, 16.59], [4.0, 4.08, 16.6], [2.26, 3.89, 16.58], [-4.47, 10.62, 16.63], [-0.21, 10.21, 16.63], [4.73, 2.48, 16.62], [7.94, 9.18, 16.61], [8.27, 6.16, 16.6], [-2.71, 7.95, 16.6], [-4.46, 7.76, 16.6], [8.96, 2.86, 16.62], [-0.21, 2.45, 16.61], [-1.99, 6.35, 16.62], [5.54, 6.35, 18.09], [5.2, 9.38, 18.07], [2.74, 7.58, 18.07], [4.49, 7.76, 18.09], [11.22, 1.03, 18.04], [6.95, 1.45, 18.04], [2.01, 9.18, 18.05], [-1.19, 10.22, 18.07], [5.2, 1.61, 18.06], [-3.98, 11.45, 18.09], [4.49, 0.0, 18.09], [4.51, 4.92, 18.04], [0.23, 5.33, 18.04], [2.01, 1.42, 18.04], [-1.19, 2.47, 18.05], [-1.52, 5.5, 18.08], [9.46, 3.69, 18.07], [-2.23, 3.89, 18.08], [-2.21, 8.79, 18.04], [6.95, 9.2, 18.05], [8.73, 5.3, 18.05], [7.93, 1.43, 19.48], [1.53, 10.04, 19.48], [10.71, 0.19, 19.48], [8.96, 0.01, 19.51], [2.24, 6.73, 19.5], [6.51, 6.32, 19.54], [4.7, 10.22, 19.52], [1.2, 5.31, 19.48], [1.53, 2.27, 19.48], [4.0, 4.07, 19.48], [2.24, 3.88, 19.49], [-4.5, 10.6, 19.53], [-0.22, 10.22, 19.53], [4.71, 2.46, 19.49], [7.91, 9.17, 19.49], [8.26, 6.15, 19.49], [-2.73, 7.96, 19.49], [-4.47, 7.76, 19.51], [8.97, 2.85, 19.52], [-0.22, 2.46, 19.49], [-2.0, 6.36, 19.53], [-4.47, 10.87, 3.79], [0.88, 1.52, 3.75], [-0.47, 3.81, 3.79], [-1.79, 6.21, 3.78], [-3.1, 8.52, 3.75], [-1.77, 10.86, 3.81], [3.63, 1.55, 3.83], [2.23, 3.89, 3.9], [0.88, 6.22, 3.77], [-0.44, 8.51, 3.85], [0.88, 10.84, 3.81], [6.28, 1.53, 3.69], [4.93, 3.88, 3.77], [3.54, 6.25, 3.83], [2.24, 8.54, 3.7], [3.58, 10.85, 3.8], [8.94, 1.56, 3.79], [7.59, 3.89, 3.8], [6.24, 6.2, 3.79], [4.9, 8.55, 3.8], [6.28, 10.85, 3.8], [11.61, 1.54, 3.68], [10.28, 3.86, 3.79], [8.91, 6.19, 3.74], [7.6, 8.57, 3.75], [-3.14, 10.07, 5.97], [2.22, 0.78, 5.94], [0.87, 3.09, 6.01], [-0.49, 5.38, 5.91], [-1.8, 7.74, 6.01], [-0.47, 10.06, 6.03], [4.95, 0.78, 5.99], [3.57, 3.09, 6.03], [2.18, 5.41, 6.13], [0.83, 7.7, 6.14], [2.2, 10.04, 5.97], [7.61, 0.78, 5.96], [6.26, 3.09, 5.98], [4.89, 5.41, 5.96], [3.55, 7.77, 6.01], [4.92, 10.06, 5.98], [10.29, 0.74, 5.94], [8.94, 3.11, 5.98], [7.58, 5.42, 5.96], [6.26, 7.77, 5.95], [-5.82, 10.09, 5.96], [12.96, 0.76, 5.96], [11.62, 3.04, 5.94], [10.25, 5.44, 5.94], [-4.49, 7.76, 5.88], [-1.84, 9.34, 8.19], [3.54, 0.04, 8.1], [2.21, 2.33, 8.16], [0.79, 9.28, 8.26], [6.27, 0.05, 8.17], [4.92, 2.35, 8.28], [3.59, 4.64, 8.19], [2.36, 7.04, 8.36], [3.57, 9.35, 8.15], [8.94, -0.01, 8.14], [7.64, 2.37, 8.18], [6.27, 4.63, 8.14], [4.98, 6.95, 8.09], [6.27, 9.29, 8.18], [4.95, 11.6, 8.17], [10.3, 2.27, 8.14], [8.94, 4.68, 8.18], [7.66, 7.02, 8.13], [-4.48, 9.28, 8.14], [0.87, 0.02, 8.11], [-0.44, 2.3, 8.18], [-1.83, 4.63, 8.0], [-3.18, 7.01, 8.11], [-0.51, 8.64, 10.48], [-1.85, 11.07, 10.3], [3.53, 1.76, 10.53], [2.21, 3.94, 10.18], [0.94, 6.31, 10.65], [2.13, 8.69, 10.41], [0.86, 10.95, 10.36], [6.4, 1.66, 10.36], [5.02, 3.95, 10.54], [3.54, 6.08, 10.56], [4.83, 8.43, 10.3], [3.57, 10.86, 10.32], [9.01, 1.59, 10.32], [7.71, 3.95, 10.5], [6.37, 6.22, 10.19], [7.61, 8.53, 10.47], [6.26, 10.82, 10.42], [11.64, 1.45, 10.34], [10.48, 3.86, 10.25], [9.02, 6.23, 10.43], [-3.14, 8.57, 10.44], [-4.53, 10.85, 10.18], [0.9, 1.56, 10.54], [-0.3, 3.96, 10.15], [-1.68, 6.32, 10.07], [0.28, 5.88, 8.25]]}, "run_times": ["search for forms and paths on the learned potential PET-MAD, 17 runs (107 to 293 atoms): 3 to 3,261 s each on 8 vCPUs (AMD EPYC, Intel Xeon).", "search for forms and paths on the learned potential PET-MAD, 2 runs (292 to 294 atoms): 12,840 to 32,677 s each on 16 vCPUs (AMD EPYC).", "force constants on the learned potential PET-MAD, from which DFT's optimiser starts, 16 runs (292 to 293 atoms): 101 to 596 s each on 8 vCPUs (AMD EPYC, Intel Xeon).", "r²SCAN relaxations of forms, paths and saddles in the DFT code, 19 runs (292 to 293 atoms): 18 to 165 s each on one H100.", "r²SCAN single point, with a search for lower electronic states, in the DFT code, 11 runs (108 to 293 atoms): 38 to 137 s each on one H100.", "PBEsol stresses of the perfect crystal, for its lattice, in the DFT code (1 atoms): 6 s on 16 vCPUs (AMD EPYC).", "PBEsol single point, with a search for lower electronic states, in the DFT code, 9 runs (107 to 293 atoms): 22 to 49 s each on one H100.", "RPBE stresses of the perfect crystal, for its lattice, in the DFT code (1 atoms): 5 s on 16 vCPUs (AMD EPYC).", "RPBE single point, with a search for lower electronic states, in the DFT code, 9 runs (107 to 293 atoms): 24 to 61 s each on one H100.", "r²SCAN single point, with a search for lower electronic states, in the DFT code (293 atoms): 112 s on one H200.", "PBEsol single point, with a search for lower electronic states, in the DFT code, 2 runs (108 to 293 atoms): 21 to 47 s each on one H200.", "RPBE single point, with a search for lower electronic states, in the DFT code, 2 runs (108 to 293 atoms): 22 to 56 s each on one H200.", "r²SCAN relaxations of forms, paths and saddles in the DFT code, 5 runs (107 to 108 atoms): 242 to 869 s each on 8 vCPUs (AMD EPYC, Intel Xeon).", "r²SCAN single point, with a search for lower electronic states, in the DFT code, 4 runs (107 atoms): 308 to 696 s each on 16 vCPUs (AMD EPYC, AMD EPYC 9755)."]}